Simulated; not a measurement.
{"formula": "KNaNbCl6", "space_group": "P-31c", "property": "orbital make-up of the electronic states", "method": {"name": "r²SCAN+rVV10, with Löwdin's projections of the states", "program": "our DFT code", "known_error": "In our tests on 61 crystals, our DFT code and VASP agreed within 0.05 eV on a centre and 1 point on a share nine times in ten, but another choice of orbitals often changes a share by 10 to 60% of itself, and typically moves a centre by 0.1 eV, or by 0.3 for an early metal's d and 0.7 for a metal's p."}, "notes": ["Our DFT code projects the states on free atoms' orbitals, made orthogonal by Löwdin's method, and our own script averages over energy, so counts and shares are approximate.", "A shell's centre is the mean energy of the middle 80% of its filled states, over all its element's atoms, and its marks are the means around their 10% and 90% points. Its count includes its share of the bonds, so a formally empty shell has one too.", "Energies are from the valence-band top, and states are counted down to −17 eV. A shell may have gaps between its marks, so its centre is a mean and needn't be a level. Weight in a distant band can pull a mark far out, and the centre too.", "The shares of the highest filled and the lowest empty state are means over any states that are degenerate with them. Those within 0.3 eV can differ, since a flatter band nearby can outweigh that state.", "The rest of the states lies in shells that aren't named, such as most elements' outer s, or in no orbital, as between the atoms. Most metals' empty p shells aren't projected on, so their neighbours' counts and shares take in part of that weight.", "The remaining notes are on the crystal's structure and ground state.", "Without a U, the gap in r²SCAN+rVV10 of a compound with moments on an open d shell can be several times too narrow.", "r²SCAN+rVV10 can choose the wrong magnetic order, or give one to a crystal that really has none."], "caution": "The crystal's structure or ground state is in some doubt; see the notes after the results.", "values": {"filled_shells": {"K 3p": {"electrons_per_atom": 6.0, "centre_eV": -13.5, "lower_mark_eV": -13.5, "upper_mark_eV": -13.5}, "Nb 4d": {"electrons_per_atom": 3.5, "centre_eV": null, "lower_mark_eV": null, "upper_mark_eV": -0.1}, "Cl 3p": {"electrons_per_atom": 5.5, "centre_eV": -3.79, "lower_mark_eV": -5.2, "upper_mark_eV": -2.7}}, "shares_within_0.3_eV_of_the_valence_band_top_percent": {"Nb 4d": 68, "Cl 3p": 27, "the rest": 5}, "shares_within_0.3_eV_of_the_conduction_band_bottom_percent": {"Nb 4d": 73, "Cl 3p": 23, "the rest": 5}, "shares_of_the_highest_filled_state_percent": {"Nb 4d": 67, "Cl 3p": 31, "the rest": 2}, "shares_of_the_lowest_empty_state_percent": {"Nb 4d": 73, "Cl 3p": 19, "the rest": 7}, "other_spins_edge_below_the_valence_band_top_eV": 2.56, "other_spins_edge_above_the_conduction_band_bottom_eV": 0.45, "top_and_bottom_have_opposite_spins": false}, "structure": {"cell": {"a": 6.832, "c": 12.67}, "sites": [["K", "2b", 0, 0, 0], ["Na", "2c", "1/3", "2/3", 0.25], ["Nb", "2d", "2/3", "1/3", 0.25], ["Cl", "12i", 0.037, 0.3867, 0.6382]], "relaxed_in": "r²SCAN+rVV10", "starting_structure": "a calculated one from the Alexandria database"}, "ground_state": {"method": "r²SCAN+rVV10", "program": "our DFT code", "energy_above_hull_meV_per_atom": 39, "magnetic_order": "ferromagnetic", "kind_of_order_is_decided_in_this_method": false}, "notes_on_the_results": {"notes": ["Part of Nb 4d lies far down, among the s bands, which pull its lower mark down to −11.2 eV, and can pull its centre too, which comes out at −4.43 eV, so neither is given as a value.", "The highest energy at which K 3p holds most of the states is −13.47 eV, and the next band begins 7.85 eV above that.", "The remaining notes are on the crystal's structure and ground state.", "The magnetic order is undecided, since the lowest states are too close to rank with confidence.", "A distortion to a lower symmetry strains the crystal by up to 0.5% and shifts atoms by up to 0.03 Å, which is averaged out in the structure that is given."]}, "run_times": {"this_property": ["Our DFT code, r²SCAN+rVV10 single point with density of states (18 atoms, 75 k-points, 500-point k-mesh for the density of states, spin-polarised): 4.4 min on 16 vCPUs (Intel Xeon)."]}}